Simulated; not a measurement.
{"material": "amorphous Si₆₈Al₃₂ oxynitride with 68% N", "family": "silicate glasses and oxynitrides", "design": {"base": "Si", "second": "Al", "second_percent": 32, "third": null, "third_percent": 0, "fourth": null, "fourth_percent": 0, "nitrogen": 68}, "nominal_atomic_percent": {"Al": 13.48, "N": 39.35, "O": 18.52, "Si": 28.65}, "method": "One cell of this glass, which learned potentials quenched from the melt and DFT then relaxed. One cell's values scatter about the glass's. Springs kept the hot anions from pairing. So fast a quench leaves more disorder than a real glass has, and the composition may really crystallise or unmix. VASP then calculated the cells in r²SCAN+rVV10 at one k-point, without spin. A learned potential proposes how the ions follow a strain or a field, and directions in which it slides are pinned. That can leave one cell's modulus a fifth too high. The moduli are Voigt's averages, an upper bound. Neighbours are counted within 1.32 times the cation's usual distance to its three nearest anions, and their means are over the cations. The mean bond length averages each kind of bond's median. The formation energy is from the elements' crystals and molecules, with no correction. The electrons' responses are plain r²SCAN's. The spectrum is of independent electrons on a finer mesh, with the empty bands raised by HSE06's shift. Tauc's line is fitted where α is 30,000 to 200,000 per cm, and no gap is given where it ends well below the cells' lowest transitions. The index is at 633 nm, from ε∞ in a finite field, with that spectrum's dispersion.", "check_against_measurements": {"summary": "Against measurements on dense films and bulk glasses of oxides and oxynitrides, this method's mean error, and its root-mean-square error in a change, were: density 1% low and 5% (45 cases); Young's modulus 18% low and 21% (29 cases); index 1% high and 3% (34 cases); dielectric constant κ 3% low and 37% (76 cases); Tauc gap 13% low and 23% (31 cases, and 1 with no value). Over amorphous materials of all sorts, they were 1% high and 2% for 50 bond lengths, and 1% high and 13% for 53 coordination numbers. No formation energy or thermal conductivity was compared.", "properties": {"density": {"bar": "met", "least_change_taken_as_resolved": "12%"}, "Young's modulus": {"bar": "missed, with an error in a change of 21% (23% among films), against a bar of 11% and 64% for predicting no change", "least_change_taken_as_resolved": "26%"}, "refractive index": {"bar": "missed, with an error in a change of 4.1% among films, against a bar of 3.5% and 19% for predicting no change", "least_change_taken_as_resolved": "7%"}, "dielectric constant κ": {"bar": "missed, with an error in a change of 37% (45% among films), against a bar of 15% and 90% for predicting no change", "least_change_taken_as_resolved": "57%"}, "Tauc gap": {"bar": "missed, with an error in a change of 23%, against a bar of 9% and 39% for predicting no change", "least_change_taken_as_resolved": "26%"}, "mean bond length": {"bar": "missed, with an error in a change of 2.7% among films, against a bar of 2% and 22% for predicting no change", "least_change_taken_as_resolved": "4%"}, "mean coordination number": {"bar": "missed, with an error in a change of 13% (15% among films), against a bar of 10% and 69% for predicting no change", "least_change_taken_as_resolved": "17%"}}}, "atoms_in_the_cell": {"Al": 13, "N": 39, "O": 17, "Si": 28}, "density_g_per_cm3": 3.081, "youngs_modulus_gpa": 224.103, "mean_coordination": 4.146, "mean_bond_length_angstrom": 1.777, "formation_energy_ev_per_atom": -1.676, "static_dielectric_constant": 8.964, "refractive_index": 1.938, "tauc_gap_ev": 4.88, "bulk_modulus_gpa": 154.353, "shear_modulus_gpa": 89.07, "electronic_dielectric_constant": 3.665, "hse06_gap_between_levels_at_gamma_ev": 4.568, "failures": [], "structure_from_the_learned_potential": {"cubic_cell_side_angstrom": 10.187, "positions_angstrom": {"Al": [[0.375, 5.348, 1.452], [9.865, 2.757, 6.41], [5.527, 9.083, 5.204], [1.083, 2.347, 1.213], [2.219, 2.029, 5.476], [4.867, 10.113, 7.773], [6.293, 3.373, 9.977], [7.232, 3.97, 5.433], [4.305, 2.607, 2.358], [5.931, 0.586, 0.232], [6.171, 5.344, 7.945], [1.83, 3.508, 7.931], [8.725, 7.766, 1.667]], "N": [[0.733, 7.893, 9.405], [9.498, 9.327, 1.091], [0.527, 1.166, 2.648], [2.956, 1.396, 1.71], [1.169, 1.903, 7.158], [8.302, 0.913, 3.151], [2.264, 5.033, 8.932], [1.574, 0.292, 9.641], [5.296, 7.593, 1.039], [10.105, 6.766, 2.433], [4.34, 6.046, 4.966], [8.714, 8.084, 7.427], [1.717, 5.198, 4.82], [3.254, 3.382, 3.846], [2.48, 0.41, 4.55], [0.032, 4.5, 7.087], [7.017, 4.451, 1.134], [9.688, 5.084, 10.061], [1.171, 9.408, 6.934], [5.901, 0.019, 1.951], [9.645, 6.716, 5.275], [9.259, 0.289, 8.463], [6.005, 2.881, 6.269], [7.09, 5.596, 6.372], [7.573, 4.694, 8.843], [1.235, 3.956, 2.058], [3.17, 3.613, 6.483], [4.712, 8.411, 3.678], [6.721, 9.271, 9.373], [6.672, 0.126, 7.038], [2.02, 7.894, 4.56], [8.323, 2.314, 5.432], [6.762, 7.765, 5.316], [4.969, 3.947, 8.583], [0.564, 2.809, 4.682], [2.622, 2.709, 9.597], [1.327, 6.81, 7.273], [6.781, 5.028, 3.951], [6.073, 2.61, 3.017]], "O": [[3.161, 6.583, 2.44], [9.756, 2.191, 0.35], [9.867, 9.036, 3.801], [4.025, 9.146, 6.366], [9.045, 2.785, 8.201], [5.72, 6.839, 8.676], [1.892, 9.201, 1.813], [5.073, 2.36, 0.62], [8.71, 3.508, 3.023], [7.223, 1.769, 9.753], [3.087, 7.217, 9.943], [7.799, 6.995, 0.247], [6.143, 0.545, 4.65], [4.082, 1.407, 7.311], [4.129, 4.97, 0.759], [4.341, 0.226, 9.536], [7.341, 8.088, 2.645]], "Si": [[3.041, 1.134, 10.136], [9.245, 4.422, 8.521], [3.533, 4.173, 9.642], [6.099, 6.202, 4.939], [8.828, 1.658, 9.393], [6.853, 1.441, 5.935], [9.53, 10.118, 2.583], [0.289, 8.1, 7.704], [2.073, 0.371, 2.825], [3.349, 4.634, 5.088], [0.318, 7.532, 3.941], [5.808, 8.549, 2.375], [8.011, 5.344, 0.158], [1.908, 6.663, 8.914], [3.498, 7.246, 3.902], [4.6, 2.929, 7.181], [1.543, 3.876, 3.689], [0.827, 0.491, 8.037], [6.322, 7.715, 9.872], [9.321, 2.19, 3.806], [7.855, 9.497, 8.057], [8.13, 7.115, 6.096], [7.116, 3.938, 2.728], [2.362, 9.247, 5.623], [0.895, 9.158, 0.424], [3.922, 6.605, 1.006], [6.628, 1.03, 3.07], [0.677, 5.775, 6.082]]}}, "structure_relaxed_by_dft": {"cubic_cell_side_angstrom": 10.177, "positions_angstrom": {"Al": [[0.368, 5.341, 1.443], [9.855, 2.756, 6.391], [5.529, 9.082, 5.218], [1.092, 2.35, 1.212], [2.212, 2.046, 5.457], [4.897, 10.067, 7.802], [6.291, 3.374, 9.956], [7.226, 3.962, 5.43], [4.296, 2.611, 2.35], [5.907, 0.607, 0.24], [6.159, 5.333, 7.932], [1.831, 3.499, 7.93], [8.719, 7.76, 1.662]], "N": [[0.74, 7.882, 9.401], [9.477, 9.326, 1.088], [0.508, 1.177, 2.663], [2.936, 1.404, 1.706], [1.169, 1.903, 7.144], [8.282, 0.918, 3.151], [2.257, 5.019, 8.935], [1.562, 0.291, 9.63], [5.288, 7.581, 1.045], [10.095, 6.762, 2.423], [4.345, 6.03, 4.963], [8.708, 8.071, 7.42], [1.726, 5.195, 4.821], [3.256, 3.386, 3.829], [2.481, 0.419, 4.55], [0.033, 4.498, 7.074], [6.99, 4.465, 1.13], [9.673, 5.089, 10.044], [1.169, 9.399, 6.923], [5.882, 0.02, 1.951], [9.635, 6.705, 5.265], [9.249, 0.283, 8.454], [5.992, 2.874, 6.255], [7.098, 5.588, 6.368], [7.56, 4.669, 8.833], [1.242, 3.96, 2.047], [3.17, 3.58, 6.472], [4.715, 8.397, 3.689], [6.674, 9.272, 9.331], [6.678, 0.109, 7.003], [2.019, 7.891, 4.556], [8.318, 2.309, 5.423], [6.763, 7.762, 5.313], [4.961, 3.94, 8.576], [0.565, 2.818, 4.669], [2.615, 2.698, 9.588], [1.33, 6.799, 7.272], [6.79, 5.025, 3.949], [6.064, 2.615, 3.004]], "O": [[3.155, 6.583, 2.445], [9.758, 2.189, 0.345], [9.852, 9.027, 3.803], [4.024, 9.132, 6.373], [9.044, 2.777, 8.185], [5.704, 6.817, 8.671], [1.873, 9.201, 1.819], [5.067, 2.356, 0.613], [8.705, 3.508, 2.99], [7.215, 1.766, 9.742], [3.085, 7.204, 9.933], [7.789, 7.001, 0.232], [6.118, 0.553, 4.638], [4.123, 1.386, 7.363], [4.125, 4.961, 0.767], [4.322, 0.196, 9.556], [7.337, 8.085, 2.639]], "Si": [[3.027, 1.121, 10.127], [9.234, 4.415, 8.509], [3.528, 4.16, 9.639], [6.104, 6.2, 4.933], [8.824, 1.652, 9.382], [6.848, 1.44, 5.92], [9.504, 10.108, 2.587], [0.293, 8.091, 7.702], [2.062, 0.38, 2.83], [3.358, 4.619, 5.081], [0.319, 7.521, 3.933], [5.801, 8.54, 2.381], [7.995, 5.343, 0.151], [1.904, 6.648, 8.909], [3.499, 7.236, 3.911], [4.598, 2.91, 7.182], [1.548, 3.887, 3.675], [0.829, 0.492, 8.024], [6.297, 7.712, 9.858], [9.336, 2.187, 3.768], [7.85, 9.485, 8.039], [8.128, 7.107, 6.089], [7.108, 3.94, 2.718], [2.363, 9.241, 5.622], [0.883, 9.153, 0.423], [3.914, 6.596, 1.011], [6.611, 1.035, 3.065], [0.68, 5.774, 6.074]]}}, "run_times": ["melt and quench on the learned potential PET-MAD-S 1.6, 6 runs (97 to 102 atoms): 6,593 to 8,324 s each on 4 vCPUs (AMD EPYC).", "r²SCAN+rVV10 relaxation in VASP, 6 runs (97 to 102 atoms): 225 to 381 s each on 16 vCPUs (AMD EPYC, Intel Xeon).", "r²SCAN response to a field in VASP, 4 runs (97 to 102 atoms): 371 to 1,039 s each on 16 vCPUs (AMD EPYC, Intel Xeon).", "r²SCAN+rVV10 force constants in VASP, 4 runs (97 to 102 atoms): 329 to 453 s each on 16 vCPUs (AMD EPYC, Intel Xeon).", "r²SCAN+rVV10 elastic constants in VASP, 6 runs (97 to 102 atoms): 447 to 758 s each on 16 vCPUs (AMD EPYC, Intel Xeon).", "HSE06 levels in VASP, 4 runs (97 to 102 atoms): 77 to 129 s each on 16 vCPUs (AMD EPYC, Intel Xeon).", "r²SCAN optical spectrum in VASP, 4 runs (97 to 102 atoms): 241 to 420 s each on 16 vCPUs (AMD EPYC, Intel Xeon)."]}